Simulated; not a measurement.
{"material": "Zn on CdZnTe₂(110)", "family": "semiconductors under one contact", "design": {"semiconductor": "CdZnTe2", "face": "(110)", "contact": "Zn"}, "name": "Zn on CdZnTe₂(110)", "semiconductor": "CdZnTe2", "semiconductor_face": "(110)", "contact": "Zn", "contact_structure": "hcp", "contact_space_group": "P6_3/mmc", "spin": "none, so any magnetic order is left out", "terminating_element": null, "segregated_element": null, "method": "Periodic cells of alternating semiconductor and contact, each with two interfaces and its own orientation of the contact, which takes the strain. The learned potential PET-MAD chose each cell's endings and arrangement. Our DFT code then relaxed all but the semiconductor's middle in r²SCAN (PAW, 480 eV). A barrier joins r²SCAN's Fermi level to the bulk's HSE06 band edges through the electrostatic potential in that middle, with spin–orbit coupling in the valence edge. It and the interface energy are means of the cell's two interfaces. The interface energy is against the bulk semiconductor and the strained contact, whose strain energy is the learned potential's, at the chemical potentials given, which are in the middle of any range that is left free, and against the pure element for any added atoms. That with no reservoir has each cell at the potentials that favour it least, of those that the two crystals allow with the difference between the two mixed elements held as given. A relaxation has settled once its forces are under 0.12 eV/Å and the next step promises under 0.03 eV, or once they are under 0.35 eV/Å and two steps have gained under 0.03 eV.", "check_against_measurements": {"summary": "The calculated electron barriers were compared with 84 published values, for cleanly laid metals and a few silicides on 16 semiconductors, and their difference between two semiconductors under one contact was 0.42 eV off (root mean square), or 0.38 eV without two partly finished cases. Diamond, SiC, GaN and ZnO were then set aside, as their barriers had been 0.6 to 1.2 eV off in separate checks of changing the contact, and on the other eleven it was 0.30 eV off, against 0.58 eV for predicting none, with barriers that were 0.16 eV too low on average, and nearly 0.4 eV on ZnS, ZnTe and CdTe. The difference between two contacts on one III–V crystal was worse than predicting none, and so was that between two nitrides or other such compounds on Si or Ge. On Ge, counting a later comparison, six of the seven contacts that were calculated under 0.35 eV measure 0.49 to 0.60. The ordered alloys, InAs, GaSb, AlSb, AlP, BP, BAs, BeTe, CdSe, the polar faces of CdS, compound contacts on any of these but Si and Ge, hole barriers, interface energies and the effect of changing the face are unchecked.", "properties": {"electron barrier": {"bar": "missed, with an error in a change of 0.42 eV, against a bar of 0.40 and 1.50 for predicting no change, once two partly finished cases are counted", "least_change_taken_as_resolved": "0.45 eV"}}, "failed": {"a barrier's change between two contacts on one III–V crystal": "an error in a change of 0.22 eV, against a bar of 0.40 and 0.17 for predicting no change", "a barrier's change between two nitrides or other such compounds on Si or Ge": "an error in a change of 0.36 eV, against a bar of 0.40 and 0.26 for predicting no change"}}, "notes": ["every interface is clean and at 0 K; the search lets the outer 3 to 4 Å of each crystal mix, which for a reactive metal can take up most or all of the contact, as that may be only 11 Å thick", "the search is short and can miss the lowest arrangement, and the barriers have no image lowering or band bending", "the k-mesh is shifted to leave out the zone's centre, so states at a band's very edge aren't sampled; a negative barrier means that the Fermi level lies in the band, and its size is rough", "VASP supplied the band edges' small steps from the k-mesh to the true extrema, and the spin–orbit shift", "the two mixed elements' chemical potentials differ as the energies of formation of CdTe and ZnTe do, or as nearly as the contact allows", "CdZnTe₂ is an ordered crystal, which stands for the alloy with equal parts", "a parent compound's calculated gap is 0.2 to 0.4 eV too narrow, so this crystal's is probably narrower than the real alloy's"], "caution": "Some of these results are doubtful; see the notes after them.", "electron_barrier_eV": 0.68, "hole_barrier_eV": 0.8, "hse06_band_gap_eV": 1.48, "interface_energy_J_per_m2": 0.49, "interface_energy_with_no_reservoir_J_per_m2": 0.49, "values_are": "means over the cells", "cells_without_a_result": 0, "barrier_standard_error_eV": 0.08, "barrier_standard_error_is": "from the 0.14 eV by which such a contact's cells usually scatter", "chemical_potentials_against_the_elements_eV": {"Cd": 0.0, "Zn": 0.0, "Te": -1.11}, "cells": [{"contact_face": "(0001)", "contact_strains_percent": [-1.8, -3.0], "area_angstrom2": 114.0, "formula": "Cd31Te52Zn144", "electron_barrier_eV": 0.67, "hole_barrier_eV": 0.81, "interface_energy_J_per_m2": 0.45, "k_mesh": [4, 2, 1], "largest_force_eV_per_angstrom": 0.043, "relaxation_settled": true, "thickest_mixed_layer_angstrom": 0.0, "contact_atoms": 120, "contact_atoms_over_3.6_angstrom_from_the_semiconductors": 84, "structure_from_the_learned_potential": {"lattice_angstrom": [[8.936, 0.0, 0.0], [0.0, 12.753, 0.0], [1.691, -0.216, 45.944]], "species": ["Zn", "Zn", "Zn", "Zn", "Zn", "Zn", "Zn", "Zn", "Zn", "Zn", "Zn", "Zn", "Zn", "Zn", "Zn", "Zn", "Zn", "Zn", "Zn", "Zn", "Zn", "Zn", "Zn", "Zn", "Zn", "Zn", "Zn", "Zn", "Zn", "Zn", "Zn", "Zn", "Zn", "Zn", "Zn", "Zn", "Zn", "Zn", "Zn", "Zn", "Cd", "Cd", "Cd", "Cd", "Cd", "Te", "Te", "Te", "Te", "Te", "Te", "Te", "Te", "Zn", "Zn", "Zn", "Zn", "Cd", "Cd", "Cd", "Te", "Te", "Te", "Te", "Cd", "Zn", "Te", "Zn", "Te", "Zn", "Te", "Zn", "Te", "Te", "Cd", "Te", "Cd", "Te", "Cd", "Te", "Cd", "Zn", "Te", "Zn", "Te", "Zn", "Te", "Zn", "Te", "Te", "Cd", "Te", "Cd", "Te", "Cd", "Te", "Cd", "Zn", "Te", "Zn", "Te", "Zn", "Te", "Zn", "Te", "Te", "Cd", "Te", "Cd", "Te", "Cd", "Te", "Cd", "Zn", "Te", "Zn", "Te", "Zn", "Te", "Zn", "Te", "Te", "Cd", "Te", "Cd", "Te", "Cd", "Te", "Cd", "Zn", "Zn", "Zn", "Zn", "Te", "Te", "Te", "Te", "Te", "Te", "Te", "Te", "Cd", "Cd", "Cd", "Cd", "Cd", "Cd", "Zn", "Zn", "Zn", "Zn", "Zn", "Zn", "Zn", "Zn", "Zn", "Zn", "Zn", "Zn", "Zn", "Zn", "Zn", "Zn", "Zn", "Zn", "Zn", "Zn", "Zn", "Zn", "Zn", "Zn", "Zn", "Zn", "Zn", "Zn", "Zn", "Zn", "Zn", "Zn", "Zn", "Zn", "Zn", "Zn", "Zn", "Zn", "Zn", "Zn", "Zn", "Zn", "Zn", "Zn", "Zn", "Zn", "Zn", "Zn", "Zn", "Zn", "Zn", "Zn", "Zn", "Zn", "Zn", "Zn", "Zn", "Zn", "Zn", "Zn", "Zn", "Zn", "Zn", "Zn", "Zn", "Zn", "Zn", "Zn", "Zn", "Zn", "Zn", "Zn", "Zn", "Zn", "Zn", "Zn", "Zn", "Zn", "Zn", "Zn"], "cartesian_positions_angstrom": [[2.109, 4.768, -20.252], [6.575, 4.774, -20.181], [4.355, 6.069, -20.212], [8.848, 8.64, -20.238], [6.621, 12.452, -20.276], [8.831, 1.01, -20.318], [4.366, 1.018, -20.34], [4.394, 8.648, -20.264], [2.172, 12.462, -20.2], [2.148, 9.933, -20.156], [8.818, 6.055, -20.122], [6.607, 9.904, -20.045], [6.584, 7.361, -19.846], [2.122, 7.399, -19.846], [8.874, 11.222, -19.787], [6.571, 2.189, -19.732], [2.113, 2.193, -19.729], [8.824, 3.499, -19.774], [4.419, 11.221, -19.709], [4.351, 3.518, -19.694], [2.885, 5.938, -17.898], [7.23, 11.2, -17.693], [7.301, 5.999, -17.665], [2.767, 11.164, -17.65], [0.568, 7.306, -17.612], [0.59, 9.834, -17.56], [5.058, 7.291, -17.505], [7.297, 3.484, -17.504], [5.047, 9.821, -17.443], [7.299, 8.571, -17.392], [2.829, 3.461, -17.442], [0.587, 2.168, -17.308], [5.05, 2.16, -17.322], [2.82, 8.551, -17.229], [7.274, 0.93, -17.214], [2.796, 0.915, -17.174], [0.614, 4.791, -17.11], [5.102, 4.792, -17.011], [5.02, 12.394, -16.936], [0.554, 12.381, -16.912], [2.207, 6.644, -15.224], [6.639, 2.915, -14.865], [6.728, 9.481, -14.818], [2.143, 2.827, -14.775], [2.279, 9.556, -14.599], [0.027, 11.26, -14.422], [4.526, 11.282, -14.418], [4.32, 4.786, -14.292], [8.907, 4.762, -14.286], [6.714, 7.86, -12.422], [6.71, 1.483, -12.387], [2.243, 1.409, -12.328], [2.241, 7.841, -12.228], [-0.001, 12.747, -12.224], [4.501, 12.756, -12.209], [8.915, 6.378, -12.155], [4.516, 6.388, -12.152], [6.7, 9.528, -10.129], [2.244, 3.176, -10.109], [6.714, 3.168, -10.103], [8.902, 11.292, -10.018], [4.492, 11.286, -10.016], [0.003, 4.894, -9.984], [4.484, 4.893, -9.988], [2.226, 9.624, -9.997], [-0.006, 0.014, -7.794], [6.702, 7.855, -7.846], [-0.007, 6.386, -7.784], [6.7, 1.477, -7.839], [4.471, 0.012, -7.794], [2.235, 7.838, -7.819], [4.48, 6.385, -7.786], [2.232, 1.471, -7.842], [0.0, 11.288, -5.585], [6.702, 9.564, -5.585], [0.0, 4.912, -5.585], [6.702, 3.188, -5.585], [4.468, 11.288, -5.585], [2.234, 9.564, -5.585], [4.468, 4.912, -5.585], [2.234, 3.188, -5.585], [0.0, 0.0, -3.351], [6.702, 7.841, -3.351], [0.0, 6.376, -3.351], [6.702, 1.464, -3.351], [4.468, 0.0, -3.351], [2.234, 7.841, -3.351], [4.468, 6.376, -3.351], [2.234, 1.464, -3.351], [0.0, 11.288, -1.117], [6.702, 9.564, -1.117], [0.0, 4.912, -1.117], [6.702, 3.188, -1.117], [4.468, 11.288, -1.117], [2.234, 9.564, -1.117], [4.468, 4.912, -1.117], [2.234, 3.188, -1.117], [0.0, 0.0, 1.117], [6.702, 7.841, 1.117], [0.0, 6.376, 1.117], [6.702, 1.464, 1.117], [4.468, 0.0, 1.117], [2.234, 7.841, 1.117], [4.468, 6.376, 1.117], [2.234, 1.464, 1.117], [0.0, 11.288, 3.351], [6.702, 9.564, 3.351], [0.0, 4.912, 3.351], [6.702, 3.188, 3.351], [4.468, 11.288, 3.351], [2.234, 9.564, 3.351], [4.468, 4.912, 3.351], [2.234, 3.188, 3.351], [0.0, 0.0, 5.585], [6.702, 7.841, 5.585], [0.0, 6.376, 5.585], [6.702, 1.464, 5.585], [4.468, 0.0, 5.585], [2.234, 7.841, 5.585], [4.468, 6.376, 5.585], [2.234, 1.464, 5.585], [0.011, 11.319, 7.826], [6.716, 9.607, 7.784], [-0.006, 4.828, 7.73], [6.698, 3.11, 7.89], [4.478, 11.318, 7.825], [2.248, 9.607, 7.784], [4.462, 4.829, 7.731], [2.231, 3.111, 7.889], [0.003, 6.363, 9.853], [4.474, 6.36, 9.856], [4.454, -0.046, 10.096], [8.919, 12.709, 10.097], [2.233, 7.836, 9.995], [6.7, 7.838, 9.996], [6.691, 1.441, 10.21], [2.226, 1.436, 10.205], [0.083, 4.866, 12.064], [4.553, 4.867, 12.068], [8.851, 11.163, 12.27], [4.384, 11.161, 12.268], [2.151, 9.4, 12.483], [6.619, 9.395, 12.485], [6.864, 2.697, 12.768], [2.404, 2.692, 12.762], [2.323, 6.496, 13.085], [6.792, 6.495, 13.095], [8.425, 12.119, 14.841], [3.955, 12.117, 14.838], [6.184, 8.301, 15.077], [1.716, 8.298, 15.07], [6.162, 0.626, 15.318], [1.696, 0.625, 15.31], [3.89, 4.489, 15.262], [8.382, 1.897, 15.195], [3.914, 1.898, 15.187], [6.127, 3.194, 15.34], [1.658, 3.193, 15.33], [8.357, 4.492, 15.216], [3.965, 9.558, 15.534], [6.228, 10.87, 15.544], [8.436, 9.56, 15.522], [1.763, 10.867, 15.559], [8.435, 7.042, 15.59], [3.971, 7.039, 15.573], [1.653, 5.698, 15.799], [6.127, 5.7, 15.814], [6.94, 1.98, 17.627], [2.474, 1.983, 17.62], [4.635, 11.01, 17.715], [0.167, 11.01, 17.715], [4.702, 3.28, 17.817], [2.433, 7.176, 17.776], [6.902, 7.167, 17.81], [0.235, 3.276, 17.792], [6.88, 9.707, 18.034], [2.415, 9.712, 18.083], [0.229, 5.847, 18.165], [6.877, 12.244, 18.178], [2.409, 12.25, 18.163], [4.69, 5.853, 18.189], [0.209, 0.798, 18.308], [0.161, 8.434, 18.251], [4.677, 0.797, 18.297], [4.628, 8.425, 18.238], [6.952, 4.551, 18.157], [2.482, 4.554, 18.15], [8.425, 4.416, 20.485], [3.956, 4.424, 20.484], [1.724, 5.68, 20.871], [8.415, 6.97, 20.625], [6.191, 5.677, 20.888], [3.951, 6.982, 20.742], [1.748, 8.241, 20.327], [8.424, 9.496, 20.863], [6.214, 8.245, 20.318], [3.955, 9.517, 20.758], [1.709, 10.814, 20.791], [8.42, 12.053, 20.412], [6.184, 10.808, 20.799], [3.95, 12.072, 20.414], [1.726, 0.604, 20.668], [8.457, 1.921, 20.929], [6.197, 0.6, 20.661], [3.99, 1.924, 20.95], [1.721, 3.125, 20.256], [6.184, 3.126, 20.259], [0.079, 3.132, 23.629], [4.553, 3.131, 23.593], [2.29, 4.418, 23.456], [0.07, 5.68, 23.008], [6.778, 4.416, 23.452], [4.547, 5.678, 23.075], [2.315, 6.968, 23.306], [0.062, 8.248, 23.569], [6.795, 6.982, 23.267], [4.526, 8.25, 23.559], [2.312, 9.498, 23.073], [0.089, 10.816, 23.145], [6.778, 9.517, 23.128], [4.548, 10.818, 23.074], [2.319, 12.067, 23.474], [0.077, 0.614, 23.244], [6.775, 12.083, 23.424], [4.535, 0.615, 23.289], [2.278, 1.93, 22.959], [6.746, 1.935, 22.938]]}, "structure_relaxed_in_r2scan": {"lattice_angstrom": [[8.936, 0.0, 0.0], [0.0, 12.753, 0.0], [1.81, -0.256, 45.909]], "species": ["Zn", "Zn", "Zn", "Zn", "Zn", "Zn", "Zn", "Zn", "Zn", "Zn", "Zn", "Zn", "Zn", "Zn", "Zn", "Zn", "Zn", "Zn", "Zn", "Zn", "Zn", "Zn", "Zn", "Zn", "Zn", "Zn", "Zn", "Zn", "Zn", "Zn", "Zn", "Zn", "Zn", "Zn", "Zn", "Zn", "Zn", "Zn", "Zn", "Zn", "Cd", "Cd", "Cd", "Cd", "Cd", "Te", "Te", "Te", "Te", "Te", "Te", "Te", "Te", "Zn", "Zn", "Zn", "Zn", "Cd", "Cd", "Cd", "Te", "Te", "Te", "Te", "Cd", "Zn", "Te", "Zn", "Te", "Zn", "Te", "Zn", "Te", "Te", "Cd", "Te", "Cd", "Te", "Cd", "Te", "Cd", "Zn", "Te", "Zn", "Te", "Zn", "Te", "Zn", "Te", "Te", "Cd", "Te", "Cd", "Te", "Cd", "Te", "Cd", "Zn", "Te", "Zn", "Te", "Zn", "Te", "Zn", "Te", "Te", "Cd", "Te", "Cd", "Te", "Cd", "Te", "Cd", "Zn", "Te", "Zn", "Te", "Zn", "Te", "Zn", "Te", "Te", "Cd", "Te", "Cd", "Te", "Cd", "Te", "Cd", "Zn", "Zn", "Zn", "Zn", "Te", "Te", "Te", "Te", "Te", "Te", "Te", "Te", "Cd", "Cd", "Cd", "Cd", "Cd", "Cd", "Zn", "Zn", "Zn", "Zn", "Zn", "Zn", "Zn", "Zn", "Zn", "Zn", "Zn", "Zn", "Zn", "Zn", "Zn", "Zn", "Zn", "Zn", "Zn", "Zn", "Zn", "Zn", "Zn", "Zn", "Zn", "Zn", "Zn", "Zn", "Zn", "Zn", "Zn", "Zn", "Zn", "Zn", "Zn", "Zn", "Zn", "Zn", "Zn", "Zn", "Zn", "Zn", "Zn", "Zn", "Zn", "Zn", "Zn", "Zn", "Zn", "Zn", "Zn", "Zn", "Zn", "Zn", "Zn", "Zn", "Zn", "Zn", "Zn", "Zn", "Zn", "Zn", "Zn", "Zn", "Zn", "Zn", "Zn", "Zn", "Zn", "Zn", "Zn", "Zn", "Zn", "Zn", "Zn", "Zn", "Zn", "Zn", "Zn", "Zn"], "cartesian_positions_angstrom": [[2.052, 4.723, -20.231], [6.521, 4.733, -20.192], [4.313, 6.022, -20.22], [8.774, 8.611, -20.153], [6.545, 12.417, -20.296], [8.784, 0.95, -20.263], [4.322, 0.958, -20.283], [4.33, 8.618, -20.2], [2.092, 12.431, -20.252], [2.085, 9.894, -20.057], [8.766, 6.013, -20.158], [6.548, 9.871, -19.953], [6.54, 7.312, -19.918], [2.07, 7.339, -19.962], [8.794, 11.195, -19.898], [6.536, 2.16, -19.759], [2.072, 2.164, -19.75], [8.773, 3.46, -19.893], [4.343, 11.201, -19.806], [4.308, 3.476, -19.79], [2.851, 5.947, -17.9], [7.25, 11.172, -17.632], [7.265, 5.999, -17.632], [2.776, 11.15, -17.592], [0.547, 7.288, -17.686], [0.575, 9.849, -17.648], [5.036, 7.281, -17.58], [7.27, 3.463, -17.531], [5.033, 9.827, -17.547], [7.278, 8.56, -17.408], [2.8, 3.444, -17.48], [0.562, 2.151, -17.331], [5.028, 2.149, -17.359], [2.804, 8.532, -17.244], [7.252, 0.923, -17.248], [2.774, 0.91, -17.213], [0.567, 4.773, -17.171], [5.049, 4.779, -17.029], [5.0, 12.37, -16.88], [0.534, 12.357, -16.852], [2.233, 6.654, -15.22], [6.7, 2.902, -14.883], [6.76, 9.46, -14.852], [2.221, 2.818, -14.792], [2.322, 9.541, -14.633], [0.063, 11.236, -14.378], [4.568, 11.264, -14.374], [4.365, 4.79, -14.281], [8.988, 4.761, -14.285], [6.764, 7.849, -12.426], [6.756, 1.484, -12.382], [2.288, 1.411, -12.324], [2.285, 7.852, -12.215], [0.043, 12.744, -12.212], [4.54, 12.754, -12.193], [8.969, 6.372, -12.161], [4.551, 6.394, -12.153], [6.738, 9.521, -10.151], [2.277, 3.188, -10.128], [6.745, 3.181, -10.12], [8.936, 11.295, -9.998], [4.54, 11.287, -9.993], [0.041, 4.897, -9.975], [4.519, 4.9, -9.979], [2.262, 9.644, -10.002], [0.018, 0.028, -7.789], [6.727, 7.863, -7.847], [0.015, 6.395, -7.786], [6.724, 1.49, -7.842], [4.495, 0.026, -7.79], [2.258, 7.848, -7.821], [4.502, 6.394, -7.787], [2.257, 1.484, -7.846], [0.0, 11.288, -5.585], [6.702, 9.564, -5.585], [0.0, 4.912, -5.585], [6.702, 3.188, -5.585], [4.468, 11.288, -5.585], [2.234, 9.564, -5.585], [4.468, 4.912, -5.585], [2.234, 3.188, -5.585], [0.0, 0.0, -3.351], [6.702, 7.841, -3.351], [0.0, 6.376, -3.351], [6.702, 1.464, -3.351], [4.468, 0.0, -3.351], [2.234, 7.841, -3.351], [4.468, 6.376, -3.351], [2.234, 1.464, -3.351], [0.0, 11.288, -1.117], [6.702, 9.564, -1.117], [0.0, 4.912, -1.117], [6.702, 3.188, -1.117], [4.468, 11.288, -1.117], [2.234, 9.564, -1.117], [4.468, 4.912, -1.117], [2.234, 3.188, -1.117], [0.0, 0.0, 1.117], [6.702, 7.841, 1.117], [0.0, 6.376, 1.117], [6.702, 1.464, 1.117], [4.468, 0.0, 1.117], [2.234, 7.841, 1.117], [4.468, 6.376, 1.117], [2.234, 1.464, 1.117], [0.0, 11.288, 3.351], [6.702, 9.564, 3.351], [0.0, 4.912, 3.351], [6.702, 3.188, 3.351], [4.468, 11.288, 3.351], [2.234, 9.564, 3.351], [4.468, 4.912, 3.351], [2.234, 3.188, 3.351], [0.0, 0.0, 5.585], [6.702, 7.841, 5.585], [0.0, 6.376, 5.585], [6.702, 1.464, 5.585], [4.468, 0.0, 5.585], [2.234, 7.841, 5.585], [4.468, 6.376, 5.585], [2.234, 1.464, 5.585], [-0.025, 11.316, 7.812], [6.682, 9.609, 7.788], [-0.037, 4.827, 7.726], [6.667, 3.112, 7.895], [4.444, 11.316, 7.812], [2.214, 9.612, 7.784], [4.432, 4.829, 7.73], [2.199, 3.112, 7.896], [-0.048, 6.36, 9.861], [4.42, 6.362, 9.866], [4.398, -0.045, 10.089], [8.866, 12.706, 10.091], [2.18, 7.836, 9.973], [6.648, 7.837, 9.984], [6.636, 1.437, 10.198], [2.169, 1.439, 10.201], [0.013, 4.882, 12.078], [4.483, 4.892, 12.094], [8.803, 11.136, 12.229], [4.333, 11.135, 12.226], [2.094, 9.365, 12.493], [6.561, 9.368, 12.504], [6.773, 2.68, 12.78], [2.313, 2.683, 12.782], [2.258, 6.506, 13.105], [6.746, 6.499, 13.123], [8.434, 12.105, 14.788], [3.965, 12.102, 14.779], [6.172, 8.311, 15.114], [1.706, 8.311, 15.099], [6.174, 0.634, 15.296], [1.708, 0.634, 15.302], [3.904, 4.498, 15.38], [8.389, 1.899, 15.211], [3.92, 1.897, 15.214], [6.134, 3.196, 15.375], [1.666, 3.197, 15.378], [8.371, 4.494, 15.412], [3.948, 9.591, 15.601], [6.195, 10.876, 15.541], [8.421, 9.59, 15.588], [1.733, 10.873, 15.548], [8.419, 7.058, 15.701], [3.948, 7.057, 15.702], [1.665, 5.736, 15.81], [6.13, 5.733, 15.824], [6.91, 1.92, 17.625], [2.441, 1.924, 17.634], [4.638, 10.961, 17.834], [0.171, 10.96, 17.823], [4.671, 3.206, 17.946], [2.421, 7.085, 17.954], [6.891, 7.082, 17.961], [0.203, 3.206, 17.955], [6.879, 9.65, 17.965], [2.413, 9.656, 18.017], [0.2, 5.777, 18.177], [6.884, 12.199, 18.201], [2.414, 12.203, 18.205], [4.666, 5.779, 18.198], [0.186, 0.713, 18.267], [0.164, 8.378, 18.228], [4.657, 0.714, 18.274], [4.633, 8.374, 18.207], [6.92, 4.47, 18.161], [2.453, 4.473, 18.163], [8.388, 4.447, 20.549], [3.921, 4.452, 20.562], [1.685, 5.722, 20.736], [8.382, 7.006, 20.752], [6.15, 5.723, 20.738], [3.916, 7.009, 20.781], [1.716, 8.28, 20.349], [8.394, 9.554, 20.812], [6.185, 8.285, 20.323], [3.927, 9.556, 20.722], [1.675, 10.825, 20.7], [8.389, 12.092, 20.53], [6.152, 10.82, 20.687], [3.919, 12.103, 20.57], [1.687, 0.638, 20.617], [8.404, 1.919, 20.872], [6.16, 0.637, 20.614], [3.936, 1.924, 20.875], [1.69, 3.156, 20.362], [6.156, 3.156, 20.363], [0.158, 3.157, 23.525], [4.634, 3.155, 23.508], [2.389, 4.437, 23.311], [0.171, 5.707, 23.078], [6.866, 4.435, 23.31], [4.642, 5.706, 23.112], [2.399, 6.993, 23.249], [0.141, 8.27, 23.576], [6.874, 6.995, 23.208], [4.615, 8.272, 23.518], [2.388, 9.543, 23.148], [0.171, 10.819, 23.18], [6.864, 9.552, 23.214], [4.64, 10.823, 23.121], [2.395, 12.096, 23.264], [0.153, 0.641, 23.301], [6.86, 12.101, 23.224], [4.62, 0.644, 23.337], [2.374, 1.921, 23.05], [6.842, 1.923, 23.032]]}}, {"contact_face": "(0001)", "contact_strains_percent": [-2.9, -6.6], "area_angstrom2": 114.0, "formula": "Cd31Te52Zn150", "electron_barrier_eV": 0.75, "hole_barrier_eV": 0.73, "interface_energy_J_per_m2": 0.34, "rough_electron_barriers_at_the_semiconductors_upper_and_lower_faces_from_the_field_in_its_middle_eV": [0.81, 0.7], "k_mesh": [4, 4, 1], "largest_force_eV_per_angstrom": 0.023, "relaxation_settled": true, "thickest_mixed_layer_angstrom": 0.0, "contact_atoms": 126, "contact_atoms_over_3.6_angstrom_from_the_semiconductors": 92, "structure_from_the_learned_potential": {"lattice_angstrom": [[8.936, 6.376, 0.0], [-8.936, 6.376, 0.0], [-0.952, -4.686, 46.696]], "species": ["Zn", "Zn", "Zn", "Zn", "Zn", "Zn", "Zn", "Zn", "Zn", "Zn", "Zn", "Zn", "Zn", "Zn", "Zn", "Zn", "Zn", "Zn", "Zn", "Zn", "Zn", "Zn", "Zn", "Zn", "Zn", "Zn", "Zn", "Zn", "Zn", "Zn", "Zn", "Zn", "Zn", "Zn", "Zn", "Zn", "Zn", "Zn", "Zn", "Zn", "Zn", "Zn", "Cd", "Cd", "Cd", "Cd", "Cd", "Cd", "Te", "Te", "Te", "Te", "Te", "Te", "Te", "Te", "Zn", "Zn", "Zn", "Zn", "Cd", "Cd", "Cd", "Te", "Cd", "Te", "Te", "Te", "Zn", "Te", "Zn", "Te", "Zn", "Te", "Zn", "Te", "Te", "Cd", "Te", "Cd", "Te", "Cd", "Te", "Cd", "Zn", "Te", "Zn", "Te", "Zn", "Te", "Zn", "Te", "Te", "Cd", "Te", "Cd", "Te", "Cd", "Te", "Cd", "Zn", "Te", "Zn", "Te", "Zn", "Te", "Zn", "Te", "Te", "Cd", "Te", "Cd", "Te", "Cd", "Te", "Cd", "Zn", "Te", "Zn", "Te", "Zn", "Te", "Zn", "Te", "Te", "Cd", "Te", "Cd", "Te", "Cd", "Te", "Cd", "Zn", "Zn", "Zn", "Zn", "Te", "Te", "Te", "Te", "Te", "Te", "Te", "Te", "Cd", "Cd", "Cd", "Cd", "Cd", "Zn", "Zn", "Zn", "Zn", "Zn", "Zn", "Zn", "Zn", "Zn", "Zn", "Zn", "Zn", "Zn", "Zn", "Zn", "Zn", "Zn", "Zn", "Zn", "Zn", "Zn", "Zn", "Zn", "Zn", "Zn", "Zn", "Zn", "Zn", "Zn", "Zn", "Zn", "Zn", "Zn", "Zn", "Zn", "Zn", "Zn", "Zn", "Zn", "Zn", "Zn", "Zn", "Zn", "Zn", "Zn", "Zn", "Zn", "Zn", "Zn", "Zn", "Zn", "Zn", "Zn", "Zn", "Zn", "Zn", "Zn", "Zn", "Zn", "Zn", "Zn", "Zn", "Zn", "Zn", "Zn", "Zn", "Zn", "Zn", "Zn", "Zn", "Zn", "Zn", "Zn", "Zn", "Zn", "Zn", "Zn", "Zn", "Zn", "Zn", "Zn", "Zn", "Zn", "Zn"], "cartesian_positions_angstrom": [[-5.084, 3.923, -20.474], [-0.005, 3.935, -20.48], [-6.354, 6.293, -20.749], [-3.803, 6.328, -20.764], [-0.003, 12.723, -20.74], [0.032, 8.385, -20.978], [-1.243, 6.237, -20.708], [2.561, 4.013, -20.34], [5.134, 3.976, -20.426], [3.842, 6.322, -20.74], [-1.272, 10.458, -20.364], [6.371, 6.27, -20.646], [-2.546, 4.006, -20.403], [1.286, 6.22, -20.644], [1.315, 10.45, -20.301], [-5.073, 8.266, -19.758], [-1.311, 1.866, -19.708], [1.287, 1.884, -19.703], [-2.386, 8.282, -19.718], [5.101, 8.225, -19.658], [2.478, 8.252, -19.725], [-2.448, 6.02, -18.377], [-7.776, 6.039, -18.234], [1.276, 3.901, -17.843], [3.858, 3.946, -17.867], [-2.535, 10.401, -17.979], [-5.089, 6.052, -18.148], [2.558, 6.072, -18.154], [-0.017, 10.234, -17.886], [2.561, 10.262, -17.82], [-1.262, 3.866, -17.799], [-3.812, 3.895, -17.762], [-0.003, 1.711, -17.27], [-3.778, 8.158, -17.308], [-6.356, 8.152, -17.247], [-1.256, 8.132, -17.25], [1.267, 8.101, -17.309], [6.377, 8.045, -17.239], [3.803, 8.102, -17.154], [0.054, 5.943, -17.06], [5.057, 5.93, -16.859], [7.724, 5.896, -16.835], [-2.503, 6.36, -15.524], [-6.592, 6.258, -15.434], [2.238, 9.139, -14.952], [-1.993, 2.789, -14.871], [2.252, 3.058, -14.836], [-2.379, 9.308, -14.829], [4.472, 4.83, -14.421], [-0.029, 11.179, -14.451], [-0.02, 4.899, -14.415], [-4.438, 4.758, -14.201], [2.244, 7.85, -12.384], [6.699, 7.822, -12.364], [-6.731, 7.844, -12.355], [-2.234, 7.86, -12.291], [4.466, 6.359, -12.249], [-0.029, 12.702, -12.237], [0.007, 6.4, -12.196], [-4.472, 6.401, -12.09], [-2.227, 3.174, -10.108], [2.24, 9.544, -10.103], [2.232, 3.188, -10.084], [4.458, 4.919, -10.027], [-2.235, 9.593, -10.043], [-0.003, 4.906, -10.02], [0.014, 11.277, -10.015], [-4.468, 4.889, -9.946], [-4.471, 6.396, -7.769], [2.226, 7.847, -7.838], [-8.936, 6.384, -7.799], [-2.236, 7.844, -7.826], [-0.001, 6.379, -7.798], [6.701, 7.848, -7.842], [4.464, 6.386, -7.799], [-6.705, 7.851, -7.835], [-4.468, 4.912, -5.585], [2.234, 9.564, -5.585], [0.0, 11.288, -5.585], [-2.234, 9.564, -5.585], [0.0, 4.912, -5.585], [-2.234, 3.188, -5.585], [4.468, 4.912, -5.585], [2.234, 3.188, -5.585], [-4.468, 6.376, -3.351], [2.234, 7.841, -3.351], [-8.936, 6.376, -3.351], [-2.234, 7.841, -3.351], [0.0, 6.376, -3.351], [6.702, 7.841, -3.351], [4.468, 6.376, -3.351], [-6.702, 7.841, -3.351], [-4.468, 4.912, -1.117], [2.234, 9.564, -1.117], [0.0, 11.288, -1.117], [-2.234, 9.564, -1.117], [0.0, 4.912, -1.117], [-2.234, 3.188, -1.117], [4.468, 4.912, -1.117], [2.234, 3.188, -1.117], [-4.468, 6.376, 1.117], [2.234, 7.841, 1.117], [-8.936, 6.376, 1.117], [-2.234, 7.841, 1.117], [0.0, 6.376, 1.117], [6.702, 7.841, 1.117], [4.468, 6.376, 1.117], [-6.702, 7.841, 1.117], [-4.468, 4.912, 3.351], [2.234, 9.564, 3.351], [0.0, 11.288, 3.351], [-2.234, 9.564, 3.351], [0.0, 4.912, 3.351], [-2.234, 3.188, 3.351], [4.468, 4.912, 3.351], [2.234, 3.188, 3.351], [-4.468, 6.376, 5.585], [2.234, 7.841, 5.585], [-8.936, 6.376, 5.585], [-2.234, 7.841, 5.585], [0.0, 6.376, 5.585], [6.702, 7.841, 5.585], [4.468, 6.376, 5.585], [-6.702, 7.841, 5.585], [-4.448, 4.892, 7.784], [2.237, 9.595, 7.797], [-0.019, 11.278, 7.795], [-2.229, 9.532, 7.855], [0.004, 4.874, 7.77], [-2.227, 3.15, 7.854], [4.47, 4.872, 7.761], [2.235, 3.145, 7.868], [-0.016, 6.361, 9.953], [4.531, 6.355, 9.941], [-4.472, 6.354, 9.995], [8.907, 6.348, 10.019], [-2.249, 7.812, 10.098], [2.244, 7.832, 10.07], [-6.715, 7.789, 10.104], [6.715, 7.862, 10.137], [4.497, 4.751, 12.093], [0.048, 4.85, 12.16], [-0.11, 11.189, 12.174], [-4.426, 4.863, 12.181], [2.229, 9.614, 12.505], [2.164, 2.88, 12.554], [-2.25, 3.028, 12.579], [-2.139, 9.162, 12.62], [2.5, 6.634, 12.91], [8.04, 5.891, 14.597], [5.381, 5.852, 14.604], [-4.751, 5.928, 14.683], [0.298, 5.907, 14.769], [6.717, 8.05, 14.892], [-3.478, 8.178, 14.842], [-6.029, 8.152, 14.881], [0.349, 1.797, 14.806], [1.585, 8.225, 14.894], [4.165, 8.158, 14.896], [-0.956, 8.168, 14.939], [-3.494, 3.86, 15.724], [-0.933, 3.857, 15.797], [1.592, 3.868, 15.779], [-7.306, 6.015, 15.318], [-2.215, 10.343, 15.765], [2.918, 10.29, 15.804], [4.191, 3.874, 15.856], [-2.227, 6.014, 15.465], [0.313, 10.289, 15.86], [2.876, 6.013, 15.673], [1.623, 1.591, 17.352], [2.888, 7.991, 17.354], [-2.212, 7.986, 17.369], [-0.938, 1.575, 17.311], [5.464, 7.963, 17.362], [-4.764, 7.959, 17.307], [0.342, 7.954, 17.366], [-2.204, 3.626, 18.298], [6.724, 5.885, 18.026], [2.892, 3.594, 18.338], [1.619, 9.972, 18.335], [0.337, 12.265, 18.021], [4.18, 5.905, 18.105], [-0.942, 9.988, 18.336], [-6.027, 5.892, 18.056], [5.442, 3.594, 18.332], [-0.926, 5.892, 18.078], [0.342, 3.569, 18.348], [-4.76, 3.591, 18.315], [-3.497, 5.916, 18.1], [1.605, 5.908, 18.142], [-3.487, 3.048, 20.607], [-4.765, 5.361, 20.4], [-7.32, 5.414, 20.314], [0.347, 0.952, 21.428], [-0.936, 3.059, 20.636], [-2.209, 5.395, 20.356], [-3.487, 7.331, 21.385], [-6.035, 7.308, 21.418], [1.622, 3.039, 20.656], [0.344, 5.364, 20.411], [-0.934, 7.335, 21.388], [4.167, 3.082, 20.702], [2.901, 5.384, 20.382], [1.613, 7.345, 21.378], [0.338, 9.47, 20.68], [-2.215, 9.447, 20.637], [5.454, 5.396, 20.384], [4.161, 7.332, 21.424], [2.895, 9.454, 20.663], [-0.934, 11.78, 20.383], [6.72, 7.343, 21.401], [5.447, 8.382, 23.607], [-4.759, 4.134, 22.938], [1.621, 10.537, 22.862], [0.355, 12.442, 23.965], [-0.935, 1.977, 23.603], [-2.216, 4.145, 22.853], [-3.499, 6.092, 23.925], [-6.045, 6.068, 24.008], [1.622, 2.007, 23.626], [0.335, 4.131, 22.919], [-0.945, 6.058, 24.017], [-4.77, 8.392, 23.609], [2.879, 4.146, 22.93], [1.609, 6.107, 23.941], [0.337, 8.384, 23.633], [-2.224, 8.366, 23.638], [5.444, 4.133, 22.922], [4.165, 6.082, 23.965], [2.892, 8.405, 23.606], [-0.94, 10.495, 22.953], [6.716, 6.075, 23.93]]}, "structure_relaxed_in_r2scan": {"lattice_angstrom": [[8.936, 6.376, 0.0], [-8.936, 6.376, 0.0], [-0.941, -4.56, 46.833]], "species": ["Zn", "Zn", "Zn", "Zn", "Zn", "Zn", "Zn", "Zn", "Zn", "Zn", "Zn", "Zn", "Zn", "Zn", "Zn", "Zn", "Zn", "Zn", "Zn", "Zn", "Zn", "Zn", "Zn", "Zn", "Zn", "Zn", "Zn", "Zn", "Zn", "Zn", "Zn", "Zn", "Zn", "Zn", "Zn", "Zn", "Zn", "Zn", "Zn", "Zn", "Zn", "Zn", "Cd", "Cd", "Cd", "Cd", "Cd", "Cd", "Te", "Te", "Te", "Te", "Te", "Te", "Te", "Te", "Zn", "Zn", "Zn", "Zn", "Cd", "Cd", "Cd", "Te", "Cd", "Te", "Te", "Te", "Zn", "Te", "Zn", "Te", "Zn", "Te", "Zn", "Te", "Te", "Cd", "Te", "Cd", "Te", "Cd", "Te", "Cd", "Zn", "Te", "Zn", "Te", "Zn", "Te", "Zn", "Te", "Te", "Cd", "Te", "Cd", "Te", "Cd", "Te", "Cd", "Zn", "Te", "Zn", "Te", "Zn", "Te", "Zn", "Te", "Te", "Cd", "Te", "Cd", "Te", "Cd", "Te", "Cd", "Zn", "Te", "Zn", "Te", "Zn", "Te", "Zn", "Te", "Te", "Cd", "Te", "Cd", "Te", "Cd", "Te", "Cd", "Zn", "Zn", "Zn", "Zn", "Te", "Te", "Te", "Te", "Te", "Te", "Te", "Te", "Cd", "Cd", "Cd", "Cd", "Cd", "Zn", "Zn", "Zn", "Zn", "Zn", "Zn", "Zn", "Zn", "Zn", "Zn", "Zn", "Zn", "Zn", "Zn", "Zn", "Zn", "Zn", "Zn", "Zn", "Zn", "Zn", "Zn", "Zn", "Zn", "Zn", "Zn", "Zn", "Zn", "Zn", "Zn", "Zn", "Zn", "Zn", "Zn", "Zn", "Zn", "Zn", "Zn", "Zn", "Zn", "Zn", "Zn", "Zn", "Zn", "Zn", "Zn", "Zn", "Zn", "Zn", "Zn", "Zn", "Zn", "Zn", "Zn", "Zn", "Zn", "Zn", "Zn", "Zn", "Zn", "Zn", "Zn", "Zn", "Zn", "Zn", "Zn", "Zn", "Zn", "Zn", "Zn", "Zn", "Zn", "Zn", "Zn", "Zn", "Zn", "Zn", "Zn", "Zn", "Zn", "Zn", "Zn", "Zn", "Zn"], "cartesian_positions_angstrom": [[-5.091, 3.965, -20.463], [-0.008, 3.961, -20.462], [-6.364, 6.308, -20.846], [-3.813, 6.31, -20.84], [-0.006, 12.748, -20.821], [0.019, 8.388, -20.778], [-1.258, 6.245, -20.799], [2.551, 4.069, -20.354], [5.133, 4.061, -20.391], [3.835, 6.352, -20.846], [-1.286, 10.52, -20.368], [6.372, 6.337, -20.83], [-2.547, 4.033, -20.391], [1.289, 6.246, -20.787], [1.307, 10.497, -20.327], [-5.072, 8.283, -19.921], [-1.321, 1.856, -19.693], [1.303, 1.876, -19.732], [-2.415, 8.284, -19.75], [5.092, 8.226, -19.712], [2.47, 8.245, -19.721], [-2.441, 6.045, -18.343], [-7.766, 6.054, -18.182], [1.264, 3.9, -17.879], [3.857, 3.952, -17.956], [-2.542, 10.398, -17.946], [-5.104, 6.069, -18.135], [2.544, 6.082, -18.084], [-0.031, 10.231, -17.981], [2.55, 10.255, -17.853], [-1.275, 3.865, -17.796], [-3.819, 3.882, -17.832], [-0.023, 1.713, -17.312], [-3.796, 8.163, -17.369], [-6.356, 8.172, -17.254], [-1.268, 8.142, -17.233], [1.251, 8.12, -17.3], [6.363, 8.034, -17.261], [3.805, 8.098, -17.165], [0.054, 5.942, -17.002], [5.05, 5.918, -16.804], [7.746, 5.899, -16.829], [-2.5, 6.379, -15.499], [-6.577, 6.322, -15.377], [2.257, 9.121, -14.956], [-2.011, 2.786, -14.902], [2.284, 2.983, -14.805], [-2.333, 9.288, -14.826], [4.497, 4.78, -14.407], [-0.005, 11.19, -14.443], [0.021, 4.841, -14.414], [-4.426, 4.754, -14.2], [2.255, 7.83, -12.386], [6.705, 7.821, -12.376], [-6.719, 7.832, -12.293], [-2.214, 7.84, -12.28], [4.481, 6.342, -12.257], [-0.03, 12.699, -12.234], [0.024, 6.368, -12.212], [-4.46, 6.386, -12.083], [-2.226, 3.164, -10.125], [2.236, 9.535, -10.122], [2.235, 3.203, -10.055], [4.469, 4.916, -10.019], [-2.23, 9.586, -10.05], [-0.004, 4.902, -10.01], [0.016, 11.274, -10.007], [-4.466, 4.875, -9.938], [-4.467, 6.395, -7.77], [2.232, 7.85, -7.841], [-8.937, 6.385, -7.797], [-2.233, 7.848, -7.824], [0.002, 6.385, -7.796], [6.706, 7.852, -7.844], [4.469, 6.392, -7.797], [-6.701, 7.848, -7.825], [-4.468, 4.912, -5.585], [2.234, 9.564, -5.585], [0.0, 11.288, -5.585], [-2.234, 9.564, -5.585], [0.0, 4.912, -5.585], [-2.234, 3.188, -5.585], [4.468, 4.912, -5.585], [2.234, 3.188, -5.585], [-4.468, 6.376, -3.351], [2.234, 7.841, -3.351], [-8.936, 6.376, -3.351], [-2.234, 7.841, -3.351], [0.0, 6.376, -3.351], [6.702, 7.841, -3.351], [4.468, 6.376, -3.351], [-6.702, 7.841, -3.351], [-4.468, 4.912, -1.117], [2.234, 9.564, -1.117], [0.0, 11.288, -1.117], [-2.234, 9.564, -1.117], [0.0, 4.912, -1.117], [-2.234, 3.188, -1.117], [4.468, 4.912, -1.117], [2.234, 3.188, -1.117], [-4.468, 6.376, 1.117], [2.234, 7.841, 1.117], [-8.936, 6.376, 1.117], [-2.234, 7.841, 1.117], [0.0, 6.376, 1.117], [6.702, 7.841, 1.117], [4.468, 6.376, 1.117], [-6.702, 7.841, 1.117], [-4.468, 4.912, 3.351], [2.234, 9.564, 3.351], [0.0, 11.288, 3.351], [-2.234, 9.564, 3.351], [0.0, 4.912, 3.351], [-2.234, 3.188, 3.351], [4.468, 4.912, 3.351], [2.234, 3.188, 3.351], [-4.468, 6.376, 5.585], [2.234, 7.841, 5.585], [-8.936, 6.376, 5.585], [-2.234, 7.841, 5.585], [0.0, 6.376, 5.585], [6.702, 7.841, 5.585], [4.468, 6.376, 5.585], [-6.702, 7.841, 5.585], [-4.456, 4.888, 7.769], [2.222, 9.614, 7.773], [-0.032, 11.278, 7.785], [-2.243, 9.532, 7.852], [-0.001, 4.862, 7.752], [-2.236, 3.145, 7.86], [4.46, 4.873, 7.763], [2.228, 3.137, 7.875], [-0.02, 6.359, 9.921], [4.527, 6.356, 9.945], [-4.51, 6.351, 9.974], [8.894, 6.351, 10.01], [-2.268, 7.787, 10.066], [2.233, 7.833, 10.012], [-6.735, 7.797, 10.113], [6.704, 7.864, 10.139], [4.485, 4.762, 12.1], [0.029, 4.844, 12.113], [-0.165, 11.129, 12.116], [-4.501, 4.814, 12.118], [2.163, 9.554, 12.508], [2.136, 2.888, 12.576], [-2.287, 3.037, 12.59], [-2.178, 9.096, 12.599], [2.442, 6.632, 12.839], [8.103, 5.834, 14.512], [5.396, 5.812, 14.562], [-4.728, 5.881, 14.585], [0.284, 5.871, 14.713], [6.748, 8.0, 14.848], [-3.466, 8.136, 14.834], [-5.992, 8.105, 14.853], [0.381, 1.717, 14.779], [1.589, 8.172, 14.89], [4.187, 8.072, 14.916], [-0.947, 8.133, 14.926], [-3.459, 3.801, 15.586], [-0.92, 3.795, 15.73], [1.605, 3.812, 15.666], [-7.267, 5.983, 15.421], [-2.196, 10.306, 15.722], [2.959, 10.23, 15.764], [4.199, 3.831, 15.874], [-2.221, 5.983, 15.512], [0.339, 10.245, 15.844], [2.871, 5.974, 15.625], [1.64, 1.583, 17.31], [2.883, 7.959, 17.344], [-2.209, 7.961, 17.34], [-0.933, 1.553, 17.27], [5.482, 7.944, 17.364], [-4.758, 7.936, 17.359], [0.348, 7.927, 17.458], [-2.193, 3.562, 18.35], [6.732, 5.847, 18.051], [2.893, 3.522, 18.432], [1.637, 9.93, 18.388], [0.342, 12.22, 18.007], [4.183, 5.832, 18.045], [-0.94, 9.95, 18.348], [-6.024, 5.839, 18.036], [5.452, 3.55, 18.378], [-0.924, 5.82, 18.064], [0.349, 3.517, 18.378], [-4.748, 3.546, 18.344], [-3.486, 5.848, 18.071], [1.619, 5.831, 18.114], [-3.487, 3.12, 20.68], [-4.761, 5.389, 20.387], [-7.316, 5.412, 20.347], [0.344, 0.973, 21.412], [-0.931, 3.142, 20.767], [-2.205, 5.404, 20.411], [-3.48, 7.365, 21.368], [-6.03, 7.337, 21.384], [1.623, 3.142, 20.789], [0.343, 5.402, 20.408], [-0.931, 7.364, 21.408], [4.177, 3.165, 20.836], [2.903, 5.407, 20.419], [1.615, 7.375, 21.375], [0.337, 9.543, 20.794], [-2.205, 9.539, 20.742], [5.448, 5.425, 20.375], [4.169, 7.358, 21.412], [2.902, 9.53, 20.786], [-0.929, 11.796, 20.392], [6.725, 7.371, 21.392], [5.448, 8.393, 23.598], [-4.762, 4.209, 23.011], [1.624, 10.6, 22.977], [0.359, 12.529, 24.05], [-0.929, 2.037, 23.621], [-2.219, 4.198, 22.962], [-3.489, 6.139, 24.042], [-6.036, 6.144, 24.106], [1.625, 2.012, 23.575], [0.347, 4.211, 23.014], [-0.944, 6.121, 24.11], [-4.758, 8.396, 23.564], [2.895, 4.213, 23.046], [1.616, 6.171, 24.049], [0.341, 8.394, 23.607], [-2.209, 8.393, 23.62], [5.455, 4.209, 23.018], [4.177, 6.165, 24.058], [2.897, 8.419, 23.563], [-0.929, 10.574, 23.042], [6.728, 6.145, 24.051]]}}, {"contact_face": "(10-10)", "contact_strains_percent": [2.0, -1.3], "area_angstrom2": 114.0, "formula": "Cd30Te52Zn130", "electron_barrier_eV": 0.62, "hole_barrier_eV": 0.85, "interface_energy_J_per_m2": 0.69, "k_mesh": [4, 2, 1], "largest_force_eV_per_angstrom": 0.03, "relaxation_settled": true, "thickest_mixed_layer_angstrom": 0.0, "contact_atoms": 106, "contact_atoms_over_3.6_angstrom_from_the_semiconductors": 71, "structure_from_the_learned_potential": {"lattice_angstrom": [[4.468, 6.376, 0.0], [-13.403, 6.376, 0.0], [4.364, 0.069, 43.563]], "species": ["Zn", "Zn", "Zn", "Zn", "Zn", "Zn", "Zn", "Zn", "Zn", "Zn", "Zn", "Zn", "Zn", "Zn", "Zn", "Zn", "Zn", "Zn", "Zn", "Zn", "Zn", "Zn", "Zn", "Zn", "Zn", "Zn", "Zn", "Zn", "Zn", "Zn", "Zn", "Zn", "Zn", "Zn", "Zn", "Cd", "Cd", "Cd", "Cd", "Cd", "Te", "Te", "Te", "Te", "Te", "Te", "Te", "Te", "Zn", "Zn", "Zn", "Zn", "Cd", "Cd", "Cd", "Cd", "Te", "Te", "Te", "Te", "Zn", "Te", "Zn", "Te", "Zn", "Te", "Zn", "Te", "Te", "Cd", "Te", "Cd", "Te", "Cd", "Te", "Cd", "Zn", "Te", "Zn", "Te", "Zn", "Te", "Zn", "Te", "Te", "Cd", "Te", "Cd", "Te", "Cd", "Te", "Cd", "Zn", "Te", "Zn", "Te", "Zn", "Te", "Zn", "Te", "Te", "Cd", "Te", "Cd", "Te", "Cd", "Te", "Cd", "Zn", "Te", "Zn", "Te", "Zn", "Te", "Zn", "Te", "Te", "Cd", "Te", "Cd", "Te", "Cd", "Te", "Cd", "Zn", "Zn", "Zn", "Zn", "Te", "Te", "Te", "Te", "Te", "Te", "Te", "Te", "Cd", "Cd", "Cd", "Cd", "Zn", "Zn", "Zn", "Zn", "Zn", "Cd", "Zn", "Zn", "Zn", "Zn", "Zn", "Zn", "Zn", "Zn", "Zn", "Zn", "Zn", "Zn", "Zn", "Zn", "Zn", "Zn", "Zn", "Zn", "Zn", "Zn", "Zn", "Zn", "Zn", "Zn", "Zn", "Zn", "Zn", "Zn", "Zn", "Zn", "Zn", "Zn", "Zn", "Zn", "Zn", "Zn", "Zn", "Zn", "Zn", "Zn", "Zn", "Zn", "Zn", "Zn", "Zn", "Zn", "Zn", "Zn", "Zn", "Zn", "Zn", "Zn", "Zn", "Zn", "Zn", "Zn", "Zn", "Zn", "Zn", "Zn", "Zn", "Zn", "Zn", "Zn", "Zn", "Zn"], "cartesian_positions_angstrom": [[-4.82, 9.219, -19.663], [-2.74, 4.584, -20.16], [-4.277, 2.482, -20.165], [-1.242, 6.674, -20.173], [-6.417, 7.263, -19.68], [-7.916, 5.018, -19.734], [-12.526, 8.378, -19.04], [-2.294, 9.02, -19.668], [2.329, 4.094, -19.053], [-1.719, 2.223, -19.586], [1.287, 6.481, -19.612], [-8.961, 7.354, -18.966], [-5.334, 4.861, -19.872], [-3.793, 6.873, -19.635], [-11.331, 6.118, -18.683], [-8.558, 10.121, -18.748], [-0.194, 4.388, -19.331], [3.867, 6.245, -18.955], [-6.324, 10.303, -17.628], [-3.324, 3.434, -17.672], [-6.82, 5.923, -17.496], [-3.815, 10.133, -17.349], [-5.771, 3.606, -17.277], [-10.5, 8.602, -17.268], [-7.855, 8.292, -16.954], [-0.807, 3.187, -17.165], [-0.34, 7.682, -17.723], [-1.913, 5.583, -17.701], [-5.319, 7.981, -17.18], [-2.777, 7.816, -16.927], [2.207, 7.417, -17.052], [-10.358, 11.33, -16.719], [0.506, 5.528, -16.722], [-9.436, 6.092, -16.768], [-4.306, 5.7, -16.717], [-12.793, 7.265, -16.294], [-2.212, 2.891, -14.759], [-6.676, 9.371, -14.788], [-11.047, 9.26, -14.727], [-2.406, 9.55, -14.654], [0.069, 4.64, -14.248], [-9.092, 4.974, -14.33], [-8.809, 11.357, -14.445], [-4.441, 4.657, -14.253], [-2.273, 7.803, -12.403], [-6.686, 7.835, -12.376], [-11.148, 7.887, -12.249], [-2.254, 1.42, -12.329], [-4.479, 6.333, -12.196], [-0.016, 6.36, -12.217], [-8.938, 6.434, -12.119], [-13.398, 6.425, -12.179], [-2.228, 9.51, -10.13], [-6.676, 9.546, -10.116], [-2.25, 3.17, -10.091], [2.224, 3.252, -10.021], [-0.038, 4.92, -9.998], [-8.912, 4.888, -9.995], [-4.486, 4.887, -9.993], [-8.905, 11.285, -10.02], [-8.926, 6.386, -7.79], [-6.703, 7.857, -7.844], [-4.478, 6.384, -7.791], [-2.249, 7.85, -7.838], [-13.397, 6.389, -7.797], [-11.163, 7.85, -7.828], [-0.015, 6.397, -7.784], [-2.236, 1.466, -7.835], [-8.936, 4.912, -5.585], [-6.702, 9.564, -5.585], [-4.468, 4.912, -5.585], [-6.702, 3.188, -5.585], [-8.936, 11.288, -5.585], [2.234, 3.188, -5.585], [0.0, 4.912, -5.585], [-2.234, 3.188, -5.585], [-8.936, 6.376, -3.351], [-6.702, 7.841, -3.351], [-4.468, 6.376, -3.351], [-2.234, 7.841, -3.351], [-13.403, 6.376, -3.351], [-11.169, 7.841, -3.351], [0.0, 6.376, -3.351], [-2.234, 1.464, -3.351], [-8.936, 4.912, -1.117], [-6.702, 9.564, -1.117], [-4.468, 4.912, -1.117], [-6.702, 3.188, -1.117], [-8.936, 11.288, -1.117], [2.234, 3.188, -1.117], [0.0, 4.912, -1.117], [-2.234, 3.188, -1.117], [-8.936, 6.376, 1.117], [-6.702, 7.841, 1.117], [-4.468, 6.376, 1.117], [-2.234, 7.841, 1.117], [-13.403, 6.376, 1.117], [-11.169, 7.841, 1.117], [0.0, 6.376, 1.117], [-2.234, 1.464, 1.117], [-8.936, 4.912, 3.351], [-6.702, 9.564, 3.351], [-4.468, 4.912, 3.351], [-6.702, 3.188, 3.351], [-8.936, 11.288, 3.351], [2.234, 3.188, 3.351], [0.0, 4.912, 3.351], [-2.234, 3.188, 3.351], [-8.936, 6.376, 5.585], [-6.702, 7.841, 5.585], [-4.468, 6.376, 5.585], [-2.234, 7.841, 5.585], [-13.403, 6.376, 5.585], [-11.169, 7.841, 5.585], [0.0, 6.376, 5.585], [-2.234, 1.464, 5.585], [-8.947, 4.871, 7.762], [-6.687, 9.487, 7.886], [-4.501, 4.89, 7.781], [-6.719, 3.145, 7.858], [-8.914, 11.231, 7.754], [2.252, 3.141, 7.869], [0.032, 4.897, 7.806], [-2.233, 3.226, 7.793], [0.023, 0.002, 9.888], [0.017, 6.427, 9.967], [-4.496, 6.364, 9.976], [-8.927, 6.325, 9.959], [-2.253, 7.776, 10.097], [-2.185, 1.474, 10.016], [-6.735, 7.807, 10.178], [-11.152, 7.799, 10.134], [-8.894, 4.653, 12.005], [-9.086, 11.268, 12.059], [-4.489, 4.65, 12.036], [0.162, 4.958, 12.223], [-2.18, 2.945, 12.398], [-6.828, 9.555, 12.459], [-2.265, 9.189, 12.57], [-11.182, 9.261, 12.562], [3.951, 6.199, 14.472], [1.269, 6.42, 14.285], [-8.793, 5.702, 14.469], [-3.945, 5.459, 14.518], [-1.41, 4.905, 14.476], [-4.554, 2.526, 14.636], [-2.298, 7.349, 14.729], [-7.318, 7.864, 14.772], [-9.86, 8.007, 14.911], [-1.723, 2.175, 14.89], [-4.828, 7.69, 15.285], [0.956, 1.903, 14.923], [-8.351, 10.182, 15.027], [-5.791, 10.004, 15.188], [-6.409, 5.599, 15.374], [-11.312, 5.939, 15.141], [-3.242, 9.781, 15.273], [2.482, 3.985, 15.158], [-0.567, 6.264, 16.641], [-4.688, 4.348, 16.87], [-2.072, 4.044, 16.873], [0.531, 3.81, 16.751], [-8.366, 6.944, 17.35], [2.148, 5.923, 16.752], [-1.721, 8.591, 17.122], [-9.948, 4.964, 17.591], [-0.561, 1.432, 16.99], [-3.249, 6.539, 17.192], [-6.933, 9.142, 17.498], [-8.22, 11.607, 17.253], [-3.462, 1.928, 17.17], [-11.167, 7.417, 17.308], [-4.367, 8.918, 17.722], [-9.473, 9.325, 17.28], [-5.781, 6.715, 17.82], [-7.25, 4.59, 17.761], [2.16, 4.243, 18.914], [-7.465, 7.92, 19.856], [-3.393, 4.962, 19.2], [0.584, 2.218, 19.147], [-9.016, 5.852, 20.026], [-5.273, 3.203, 19.286], [3.656, 6.363, 19.039], [-5.942, 10.003, 19.915], [-1.716, 7.078, 19.274], [-0.593, 4.616, 19.052], [-10.172, 8.245, 19.606], [-6.388, 5.554, 20.177], [-2.076, 2.486, 19.273], [-11.589, 6.06, 19.593], [-3.347, 9.787, 20.085], [0.957, 6.707, 19.14], [-8.628, 10.34, 19.64], [-4.653, 7.517, 20.029], [1.584, 3.154, 21.333], [-7.997, 6.718, 22.4], [-4.375, 4.138, 21.511], [0.1, 0.882, 21.332], [-9.495, 4.579, 22.372], [-1.447, 8.41, 21.54], [2.405, 5.674, 21.145], [-6.521, 8.829, 22.297], [-2.797, 6.172, 21.504], [-1.48, 3.672, 21.433], [-10.603, 6.983, 21.908], [-6.861, 4.298, 22.797], [-3.222, 1.733, 21.507], [-7.685, 11.227, 21.947], [-3.906, 8.59, 22.387], [-0.228, 5.964, 21.321], [-9.164, 9.158, 21.94], [-5.402, 6.414, 22.445]]}, "structure_relaxed_in_r2scan": {"lattice_angstrom": [[4.468, 6.376, 0.0], [-13.403, 6.376, 0.0], [4.377, 0.047, 43.462]], "species": ["Zn", "Zn", "Zn", "Zn", "Zn", "Zn", "Zn", "Zn", "Zn", "Zn", "Zn", "Zn", "Zn", "Zn", "Zn", "Zn", "Zn", "Zn", "Zn", "Zn", "Zn", "Zn", "Zn", "Zn", "Zn", "Zn", "Zn", "Zn", "Zn", "Zn", "Zn", "Zn", "Zn", "Zn", "Zn", "Cd", "Cd", "Cd", "Cd", "Cd", "Te", "Te", "Te", "Te", "Te", "Te", "Te", "Te", "Zn", "Zn", "Zn", "Zn", "Cd", "Cd", "Cd", "Cd", "Te", "Te", "Te", "Te", "Zn", "Te", "Zn", "Te", "Zn", "Te", "Zn", "Te", "Te", "Cd", "Te", "Cd", "Te", "Cd", "Te", "Cd", "Zn", "Te", "Zn", "Te", "Zn", "Te", "Zn", "Te", "Te", "Cd", "Te", "Cd", "Te", "Cd", "Te", "Cd", "Zn", "Te", "Zn", "Te", "Zn", "Te", "Zn", "Te", "Te", "Cd", "Te", "Cd", "Te", "Cd", "Te", "Cd", "Zn", "Te", "Zn", "Te", "Zn", "Te", "Zn", "Te", "Te", "Cd", "Te", "Cd", "Te", "Cd", "Te", "Cd", "Zn", "Zn", "Zn", "Zn", "Te", "Te", "Te", "Te", "Te", "Te", "Te", "Te", "Cd", "Cd", "Cd", "Cd", "Zn", "Zn", "Zn", "Zn", "Zn", "Cd", "Zn", "Zn", "Zn", "Zn", "Zn", "Zn", "Zn", "Zn", "Zn", "Zn", "Zn", "Zn", "Zn", "Zn", "Zn", "Zn", "Zn", "Zn", "Zn", "Zn", "Zn", "Zn", "Zn", "Zn", "Zn", "Zn", "Zn", "Zn", "Zn", "Zn", "Zn", "Zn", "Zn", "Zn", "Zn", "Zn", "Zn", "Zn", "Zn", "Zn", "Zn", "Zn", "Zn", "Zn", "Zn", "Zn", "Zn", "Zn", "Zn", "Zn", "Zn", "Zn", "Zn", "Zn", "Zn", "Zn", "Zn", "Zn", "Zn", "Zn", "Zn", "Zn", "Zn", "Zn", "Zn", "Zn"], "cartesian_positions_angstrom": [[-4.881, 9.261, -19.606], [-2.743, 4.596, -20.058], [-4.271, 2.49, -20.003], [-1.24, 6.673, -20.069], [-6.456, 7.288, -19.59], [-7.952, 5.061, -19.657], [-12.439, 8.358, -19.145], [-2.326, 9.029, -19.615], [2.411, 4.038, -19.19], [-1.688, 2.211, -19.54], [1.315, 6.48, -19.506], [-9.031, 7.412, -18.961], [-5.36, 4.886, -19.746], [-3.814, 6.903, -19.577], [-11.284, 6.077, -18.722], [-8.477, 10.102, -18.807], [-0.143, 4.368, -19.282], [3.926, 6.213, -19.04], [-6.31, 10.306, -17.582], [-3.291, 3.413, -17.638], [-6.8, 5.91, -17.472], [-3.798, 10.148, -17.375], [-5.753, 3.616, -17.323], [-10.523, 8.646, -17.282], [-7.834, 8.274, -16.972], [-0.757, 3.135, -17.179], [-0.328, 7.672, -17.676], [-1.901, 5.565, -17.705], [-5.304, 7.978, -17.25], [-2.782, 7.818, -16.977], [2.242, 7.384, -17.047], [-10.309, 11.313, -16.812], [0.542, 5.472, -16.753], [-9.411, 6.085, -16.764], [-4.299, 5.703, -16.705], [-12.766, 7.182, -16.369], [-2.251, 2.885, -14.799], [-6.713, 9.378, -14.784], [-11.112, 9.308, -14.765], [-2.416, 9.559, -14.714], [0.007, 4.662, -14.276], [-9.113, 4.955, -14.323], [-8.827, 11.359, -14.44], [-4.46, 4.67, -14.248], [-2.279, 7.82, -12.421], [-6.702, 7.827, -12.375], [-11.148, 7.907, -12.276], [-2.261, 1.423, -12.351], [-4.484, 6.344, -12.196], [-0.032, 6.364, -12.227], [-8.956, 6.426, -12.126], [-13.391, 6.437, -12.195], [-2.236, 9.514, -10.148], [-6.69, 9.547, -10.132], [-2.256, 3.168, -10.118], [2.227, 3.259, -10.052], [-0.042, 4.923, -10.003], [-8.923, 4.889, -9.992], [-4.488, 4.89, -9.993], [-8.908, 11.302, -10.022], [-8.931, 6.39, -7.793], [-6.705, 7.862, -7.845], [-4.48, 6.387, -7.794], [-2.249, 7.858, -7.843], [-13.396, 6.397, -7.798], [-11.164, 7.864, -7.835], [-0.016, 6.399, -7.79], [-2.238, 1.475, -7.841], [-8.936, 4.912, -5.585], [-6.702, 9.564, -5.585], [-4.468, 4.912, -5.585], [-6.702, 3.188, -5.585], [-8.936, 11.288, -5.585], [2.234, 3.188, -5.585], [0.0, 4.912, -5.585], [-2.234, 3.188, -5.585], [-8.936, 6.376, -3.351], [-6.702, 7.841, -3.351], [-4.468, 6.376, -3.351], [-2.234, 7.841, -3.351], [-13.403, 6.376, -3.351], [-11.169, 7.841, -3.351], [0.0, 6.376, -3.351], [-2.234, 1.464, -3.351], [-8.936, 4.912, -1.117], [-6.702, 9.564, -1.117], [-4.468, 4.912, -1.117], [-6.702, 3.188, -1.117], [-8.936, 11.288, -1.117], [2.234, 3.188, -1.117], [0.0, 4.912, -1.117], [-2.234, 3.188, -1.117], [-8.936, 6.376, 1.117], [-6.702, 7.841, 1.117], [-4.468, 6.376, 1.117], [-2.234, 7.841, 1.117], [-13.403, 6.376, 1.117], [-11.169, 7.841, 1.117], [0.0, 6.376, 1.117], [-2.234, 1.464, 1.117], [-8.936, 4.912, 3.351], [-6.702, 9.564, 3.351], [-4.468, 4.912, 3.351], [-6.702, 3.188, 3.351], [-8.936, 11.288, 3.351], [2.234, 3.188, 3.351], [0.0, 4.912, 3.351], [-2.234, 3.188, 3.351], [-8.936, 6.376, 5.585], [-6.702, 7.841, 5.585], [-4.468, 6.376, 5.585], [-2.234, 7.841, 5.585], [-13.403, 6.376, 5.585], [-11.169, 7.841, 5.585], [0.0, 6.376, 5.585], [-2.234, 1.464, 5.585], [-8.952, 4.873, 7.767], [-6.698, 9.484, 7.898], [-4.501, 4.896, 7.781], [-6.723, 3.147, 7.865], [-8.92, 11.237, 7.755], [2.246, 3.137, 7.883], [0.04, 4.917, 7.818], [-2.224, 3.239, 7.796], [0.005, 0.005, 9.899], [0.035, 6.458, 9.988], [-4.496, 6.368, 9.984], [-8.936, 6.316, 9.978], [-2.252, 7.788, 10.102], [-2.178, 1.525, 10.036], [-6.741, 7.811, 10.19], [-11.163, 7.8, 10.143], [-8.914, 4.646, 12.023], [-9.134, 11.273, 12.06], [-4.528, 4.678, 12.058], [0.173, 5.04, 12.271], [-2.152, 3.073, 12.403], [-6.882, 9.57, 12.482], [-2.287, 9.182, 12.599], [-11.239, 9.282, 12.581], [3.932, 6.182, 14.502], [1.229, 6.411, 14.441], [-8.793, 5.703, 14.486], [-4.014, 5.492, 14.531], [-1.438, 4.957, 14.562], [-4.581, 2.525, 14.662], [-2.355, 7.384, 14.73], [-7.345, 7.87, 14.802], [-9.871, 8.004, 14.944], [-1.734, 2.221, 14.874], [-4.879, 7.707, 15.451], [0.944, 1.89, 14.944], [-8.342, 10.196, 15.063], [-5.793, 10.02, 15.135], [-6.451, 5.618, 15.511], [-11.313, 5.928, 15.184], [-3.261, 9.794, 15.381], [2.497, 3.973, 15.174], [-0.518, 6.214, 16.737], [-4.654, 4.301, 16.86], [-2.026, 4.006, 16.941], [0.584, 3.757, 16.811], [-8.331, 6.909, 17.4], [2.189, 5.864, 16.812], [-1.699, 8.561, 17.142], [-9.943, 4.94, 17.463], [-0.633, 1.48, 16.996], [-3.181, 6.469, 17.11], [-6.87, 9.066, 17.376], [-8.21, 11.603, 17.245], [-3.41, 1.883, 17.115], [-11.149, 7.4, 17.274], [-4.293, 8.86, 17.782], [-9.454, 9.303, 17.26], [-5.698, 6.656, 17.877], [-7.213, 4.551, 17.814], [2.12, 4.249, 18.949], [-7.458, 7.912, 19.774], [-3.51, 5.07, 19.228], [0.574, 2.208, 19.122], [-8.972, 5.808, 19.88], [-5.146, 3.093, 19.303], [3.603, 6.4, 19.019], [-5.95, 10.02, 19.764], [-1.881, 7.136, 19.326], [-0.648, 4.652, 19.12], [-10.157, 8.233, 19.543], [-6.338, 5.493, 20.162], [-2.186, 2.566, 19.274], [-11.603, 6.082, 19.538], [-3.293, 9.725, 20.089], [0.875, 6.756, 19.161], [-8.638, 10.36, 19.583], [-4.747, 7.576, 20.101], [1.517, 3.14, 21.337], [-8.017, 6.728, 22.232], [-4.289, 4.069, 21.526], [-0.015, 0.993, 21.303], [-9.499, 4.575, 22.173], [-1.34, 8.32, 21.567], [2.569, 5.529, 21.154], [-6.552, 8.863, 22.06], [-2.757, 6.135, 21.52], [-1.415, 3.606, 21.455], [-10.657, 7.011, 21.822], [-6.853, 4.298, 22.6], [-3.088, 1.625, 21.49], [-7.763, 11.3, 21.874], [-3.876, 8.564, 22.345], [-0.113, 5.86, 21.378], [-9.22, 9.207, 21.841], [-5.412, 6.413, 22.385]]}}], "notes_on_the_results": {"notes": ["the learned potential has this contact's own cell up to 12% from r²SCAN's, so its choice of cells, and the strain energy that the interface energy rests on, are less sure"]}, "run_times": ["structure search with the learned potential PET-MAD, 3 runs (212 to 233 atoms): 1,327 to 1,950 s each on 16 vCPUs (AMD EPYC).", "r²SCAN relaxation in our DFT code, 3 runs (212 to 233 atoms): 308 to 470 s each on 60 vCPUs (AMD EPYC, Intel Xeon).", "r²SCAN single point in our DFT code (227 atoms): 2,133 s on 60 vCPUs (Intel Xeon).", "r²SCAN single point in our DFT code, 2 runs (212 to 233 atoms): 197 to 445 s each on 60 vCPUs (AMD EPYC, Intel Xeon)."]}